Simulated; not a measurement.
{"formula": "SmScO3", "space_group": "Pnma", "property": "band gap", "method": {"name": "HSE06, without phonons or spin–orbit coupling", "program": "our DFT code"}, "notes": ["Real 4f levels can lie within the gap, and absorb light below it.", "The remaining notes are on the crystal's structure and ground state.", "Sm is calculated as trivalent, with its 4f electrons held in the core, so their moment and levels are left out. Its PAW file is pslibrary's, regenerated with an added f projector that was set by agreement with VASP.", "Sm's empty 4f level may really lie below the conduction band, and narrow the gap."], "caution": "The crystal's structure or ground state is in some doubt; see the notes after the results.", "values": {"band_gap_eV": 6.23, "gap_type": "direct", "valence_top_at": "Γ", "conduction_bottom_at": "Γ", "least_direct_gap_eV": 6.23}, "structure": {"cell": {"a": 5.774, "b": 7.966, "c": 5.513}, "sites": [["Sm", "4c", 0.0603, 0.25, 0.4825], ["Sc", "4a", 0, 0, 0], ["O", "4c", 0.4542, 0.25, 0.6167], ["O", "8d", 0.1971, 0.5612, 0.6952]], "relaxed_in": "r²SCAN", "starting_structure": "a measured one from the Crystallography Open Database"}, "measured": ["The measured optical gap is 5.55 eV, from extrapolating the direct absorption edge, at an unstated temperature, by spectroscopic ellipsometry, on a film, taken here to be of the form with space group Pnma (Christen et al., Applied Physics Letters, 2006). The calculation holds the 4f electrons of Sm in the core, and so leaves out their levels, which may set a measured gap.", "A measured optical gap includes the effect of vibrations, which usually narrow it, by as much as 1 eV in the widest gaps. The exciton's binding lowers it too, and only some calculations include that. It can lie above a calculated one where the gap is indirect or forbidden, or where it is read from a Tauc plot, which depends on the kind of transition that is assumed."], "ground_state": {"method": "r²SCAN", "program": "our DFT code", "energy_above_hull_meV_per_atom": 0, "band_gap_eV": 4.99, "magnetic_order_without_4f_moments": "none"}, "notes_on_the_results": {"notes": ["The remaining notes are on the crystal's structure and ground state.", "Learned potentials relaxed some other structures of this formula and put them higher, and DFT didn't calculate them, so one may still be lower."], "on_the_method": {"known_error": "In our tests on 19 crystals other than halides to which it gave over 6 eV, HSE06 missed the measured gap, mostly an edge of absorption, by 0.65 eV on average, and was usually too narrow."}}, "run_times": {"this_property": ["Our DFT code, HSE06 single point with band energies (20 atoms, 24 k-points, bands at 4 k-points): 85 s on 16 vCPUs (AMD EPYC)."]}}